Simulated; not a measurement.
{"formula": "MgAl2O4", "space_group": "Fd-3m", "property": "a dopant's or impurity's charge states, levels and formation energy", "of": {"defect": "Zn on Al's site"}, "series": ["Guests on Al's site in MgAl2O4 (Fd-3m)", "Zn on Al's site in different crystals"], "results": {"r²SCAN": {"method": {"name": "r²SCAN supercell at one k-point, searched from several starting structures in PBEsol, corrected for its size, and set against HSE06's band edges, with the energies of the states that are stable or nearly so from a larger supercell of 182 atoms", "program": "VASP 6.6.1 for the supercells and the alignment of the band edges, and our DFT code for the host's permittivities, gap in HSE06 and competing phases, with our own scripts for the search, the relaxations and the size correction", "known_error": "As it's run here, 23 levels of single acceptors were 0.20 eV from measured ones on average, or 48% of their mean depth, and mostly too deep. It gave no value for 1 more, which may be the harder ones. The tests of the method as it's run here weren't blind: the calculation, and our rules for which values count, were refined after results on those cases had been seen, though nothing was fitted to them. With earlier builds and no larger supercell, a blind test missed our pass mark on 15 acceptors, whose depths were 0.20 eV from measured ones on average (75% of the mean depth), and mostly too large. Localised holes have come out as much as 0.8 eV too deep, which for Zn in Ga₂O₃ was 108% of the measured depth. Formation energies were checked only for 8 interstitial 3d metals in Si, and were 0.43 eV (16%) from measured ones on average, and mostly too low.", "formation_energies": "They are VASP's, all lowered by 0.09 eV, which is our DFT code's difference from it on single points at a charge of −1, each with its own elements. That is because VASP's PAW files here are lighter."}, "values": {"host_band_gap_in_HSE06_eV": 7.18, "stable_charges": [0, -1], "further_charges_may_be_stable": true, "transition_levels": [{"charges": "0/-1", "rests_on": "the carrier's orbital in the distorted cell without it, which avoids self-interaction", "above_valence_band_eV": 2.46, "below_conduction_band_eV": 4.72, "kind": "hole localised at the defect"}], "formation_energy_with_fermi_level_at_valence_band_top_eV": {"0": 1.45, "-1": 3.92}, "formation_energy_with_fermi_level_in_mid_gap_eV": 0.33, "growth_for_these_energies": {"favours_the_defect": "most", "chemical_potentials_from_elements_at_0_K_eV": {"Zn": -2.35, "Al": -6.77}, "in_equilibrium_with": ["O₂ gas at 1000 K and 1 bar", "solid ZnAl₂O₄ from the Materials Project", "solid MgO from the Materials Project"]}, "unpaired_electrons": {"0": 1, "-1": 0}}, "bader_charges": {"method": "Bader's partition of r²SCAN's density in our DFT code, on VASP's structures and spins, in units of e. They are usually much smaller than formal charges.", "by_the_cell's_charge": {"−1": {"guest": 1.34, "atom_that_it_replaces": 2.59, "nearest_neighbours": [{"element": "O", "count": 6, "mean_charge": -1.66, "in_the_perfect_crystal": -1.73}]}}}, "second_code": {"method": "Our DFT code repeated the stable states in r²SCAN as single points on VASP's structures and spins, with its own PAW files and its own energies of the elements. It then searched each for a lower electronic state, with the spin free and the atoms held. The structures, the band edges, any change in a larger supercell and any hydrogen-like estimate are taken from the first calculation, so those aren't checked. For a localised carrier only the closed shell at its structure was repeated, since its energy is taken from that.", "levels_above_valence_band": {"(0/−1)": {"VASP_eV": 2.46, "dft_eV": 2.42, "difference_as_percent_of_the_gap": -0.6}}, "formation_energy_from_the_elements_in_mid_gap": {"VASP_eV": 4.83, "dft_eV": 4.74, "difference_as_percent": -1.9}, "search_by_charge": {"−1": "It found no state more than 0.05 eV lower."}}}, "HSE06": {"method": {"name": "HSE06 supercell at one k-point, with the atoms relaxed from where r²SCAN left them after a search in PBEsol, and also from where the other hybrid did, and corrected for its size, with r²SCAN's changes of energy in a larger supercell of 182 atoms", "program": "Our DFT code, after the semilocal runs in VASP 6.6.1, with our own scripts for the search, the relaxations and the size correction", "known_error": "As it's run here, 22 levels of single acceptors were 0.12 eV from measured ones on average, or 29% of their mean depth. It gave no value for 2 more, which may be the harder ones. The tests of the method as it's run here weren't blind: the calculation, and our rules for which values count, were refined after results on those cases had been seen, though nothing was fitted to them. It usually binds a localised hole less deeply than the study in r²SCAN does."}, "values": {"host_band_gap_eV": 7.18, "stable_charges": [1, 0, -1], "further_charges_may_be_stable": true, "transition_levels": [{"charges": "+1/0", "above_valence_band_eV": 0.74, "below_conduction_band_eV": 6.44}, {"charges": "0/-1", "above_valence_band_eV": 1.4, "below_conduction_band_eV": 5.78}], "capture_of_a_carrier": {"charge_before": 0, "captures": "electron", "zero_phonon_line_eV": 5.78, "relaxation_energy_eV": 0.89, "mean_phonon_energy_meV": 79, "huang_rhys_factor": 11.3, "classical_barrier_to_nonradiative_capture_eV": 6.7, "emission_peak_if_radiative_eV": 4.89, "emission_width_at_300_K_eV": 0.66}}}, "DD-RSH-CAM": {"method": {"name": "DD-RSH-CAM supercell at one k-point, with the atoms relaxed from where r²SCAN left them after a search in PBEsol, and also from where the other hybrid did, and corrected for its size, with r²SCAN's changes of energy in a larger supercell of 182 atoms", "program": "Our DFT code, after the semilocal runs in VASP 6.6.1, with our own scripts for the search, the relaxations and the size correction", "known_error": "As it's run here, 20 levels of single acceptors were 0.53 eV from measured ones on average, or 122% of their mean depth, and mostly too deep. We count that as a miss. It gave no value for 4 more, which may be the harder ones. The tests of the method as it's run here weren't blind: the calculation, and our rules for which values count, were refined after results on those cases had been seen, though nothing was fitted to them. Localised holes have come out over 1 eV too deep, which for Li in MgO is over 150% of the measured depth."}, "values": {"host_band_gap_eV": 9.23, "stable_charges": [1, -1], "further_charges_may_be_stable": true, "transition_levels": [{"charges": "+1/-1", "above_valence_band_eV": 2.31, "below_conduction_band_eV": 6.92}]}}}, "formation_energy_from_the_elements_in_mid_gap": {"about": "The guest comes from its element at 0 K, and any atom that it replaces returns to its own, so no compound limits their chemical potentials. The Fermi level is in the middle of HSE06's gap, and each method has its own lowest charge there. The elements have r²SCAN's structures and magnetic orders in each method, but for weak moments and moves worth under 0.05 eV, and any change that r²SCAN found in a larger supercell is added in each. Unless it's noted otherwise, the r²SCAN and rev-vdW-DF2 values are VASP's, shifted by our DFT code's difference from it on single points in r²SCAN. The HSE06 value comes from the same code and supercells as its levels, with no dispersion forces. The rev-vdW-DF2 value comes from single points in VASP on r²SCAN's structures and spins, at each charge within 0.5 eV of the lowest in r²SCAN. HSE06's and rev-vdW-DF2's formation energies haven't been checked against measurements.", "r²SCAN": {"program": "VASP, shifted towards our DFT code", "charge": -1, "energy_eV": 4.74}, "HSE06": {"program": "our DFT code", "charge": -1, "energy_eV": 4.64, "by_charge_with_fermi_level_at_valence_band_top_eV": {"+1": 6.09, "0": 6.83, "−1": 8.23}}, "rev-vdW-DF2": {"program": "VASP, shifted towards our DFT code", "charge": -1, "energy_eV": 4.78}, "agreement": {"on_the_sign": "they agree", "spread_eV": 0.14, "spread_as_percent_of_the_mean_size": 3}}, "explaining_quantities": {"about": "These are for the first supercell, and the charges that came out stable, except those whose energy is only an estimate. Each functional relaxes from the last one's structure, and stops once it's predicted to gain under 8 meV more (16 in r²SCAN, after its first step), so distances may be a few hundredths of an Å off its own minimum, or still the last one's. One k-point can split bonds that should be equal, by as much as 6% for a soft centre in a narrow gap, and so a splitting of that size doesn't show a real distortion. A guest's move off its site may be false too. Orbitals are Kohn–Sham ones at the supercell's one k-point, which misses the band edges, and count from that functional's own valence-band top with no correction for the cell's charge, so they aren't transition levels. The nearest atoms needn't all be bonded.", "host_band_edges_on_r²SCAN's_structure_with_the_mean_potentials_aligned": {"r²SCAN": {"valence_band_top_eV": 0.0, "conduction_band_bottom_eV": 6.2}, "HSE06": {"valence_band_top_eV": -0.86, "conduction_band_bottom_eV": 6.32}}, "host_static_permittivity_in_r²SCAN_principal_values": [8.0, 8.0, 8.0], "r²SCAN": {"moments_and_shares": "within VASP's atomic spheres", "nearest_atoms_of_the_replaced_atom_Å": {"O": [1.92, 1.92, 1.92, 1.92, 1.92, 1.92]}, "by_charge": {"0": {"nearest_atoms_Å": {"O": [1.96, 1.96, 1.98, 1.98, 2.08, 2.08]}, "guest_off_its_site_Å": 0.0, "largest_move_of_a_host_atom_Å": 0.17, "percent_of_the_trapped_carrier_on_the_guest": 40}, "-1": {"no_atom_moved_in_this_functional": true, "nearest_atoms_Å": {"O": [2.07, 2.08, 2.08, 2.08, 2.08, 2.08]}, "guest_off_its_site_Å": 0.0, "largest_move_of_a_host_atom_Å": 0.17, "the_cell's_moment_μB": 0, "highest_filled_orbital": {"eV": 1.1, "percent_on_the_guest": 28}, "lowest_empty_orbital": {"eV": 6.99, "percent_on_the_guest": 4}}}}, "HSE06": {"moments_and_shares": "Hirshfeld's and Voronoi's, in our DFT code", "nearest_atoms_of_the_replaced_atom_Å": {"O": [1.92, 1.92, 1.92, 1.92, 1.92, 1.92]}, "by_charge": {"+1": {"guest_off_its_site_Å": 0.0, "largest_move_of_a_host_atom_Å": 0.08, "the_cell's_moment_μB": 2, "moment_on_the_guest_μB": 0.25, "highest_filled_orbital": {"eV": -0.07, "percent_on_the_guest": 0}, "lowest_empty_orbital": {"eV": 1.3, "percent_on_the_guest": 15}}, "0": {"nearest_atoms_Å": {"O": [2.0, 2.0, 2.0, 2.0, 2.09, 2.09]}, "guest_off_its_site_Å": 0.0, "largest_move_of_a_host_atom_Å": 0.18, "the_cell's_moment_μB": 1, "moment_on_the_guest_μB": 0.16, "highest_filled_orbital": {"eV": 0.55, "percent_on_the_guest": 11}, "lowest_empty_orbital": {"eV": 1.62, "percent_on_the_guest": 18}}, "-1": {"no_atom_moved_in_this_functional": true, "nearest_atoms_Å": {"O": [2.07, 2.08, 2.08, 2.08, 2.08, 2.08]}, "guest_off_its_site_Å": 0.0, "largest_move_of_a_host_atom_Å": 0.17, "the_cell's_moment_μB": 0, "highest_filled_orbital": {"eV": 0.89, "percent_on_the_guest": 15}, "lowest_empty_orbital": {"eV": 8.0, "percent_on_the_guest": 2}}}}, "DD-RSH-CAM": {"moments_and_shares": "Hirshfeld's and Voronoi's, in our DFT code", "nearest_atoms_of_the_replaced_atom_Å": {"O": [1.91, 1.91, 1.91, 1.91, 1.91, 1.91]}, "by_charge": {"+1": {"nearest_atoms_Å": {"O": [1.94, 1.94, 1.98, 1.98, 2.35, 2.36]}, "guest_off_its_site_Å": 0.27, "largest_move_of_a_host_atom_Å": 0.26, "the_cell's_moment_μB": 2, "moment_on_the_guest_μB": 0.04, "highest_filled_orbital": {"eV": -0.04, "percent_on_the_guest": 6}, "lowest_empty_orbital": {"eV": 4.34, "percent_on_the_guest": 6}}, "-1": {"nearest_atoms_Å": {"O": [2.08, 2.07, 2.08, 2.08, 2.08, 2.08]}, "guest_off_its_site_Å": 0.0, "largest_move_of_a_host_atom_Å": 0.18, "the_cell's_moment_μB": 0, "highest_filled_orbital": {"eV": 0.69, "percent_on_the_guest": 8}, "lowest_empty_orbital": {"eV": 10.11, "percent_on_the_guest": 2}}}}}, "structure": {"host": {"relaxed_in": "r²SCAN", "relaxed_by": "our DFT code", "origin_choice": 2, "cell": {"a": 8.085}, "sites": [["Mg", "8a", 0.125, 0.125, 0.125], ["Al", "16d", 0.5, 0.5, 0.5], ["O", "32e", 0.2636, 0.2636, 0.2636]], "starting_structure": "a measured one from the Crystallography Open Database"}, "defect_in_r²SCAN": {"supercell_vectors_Å": [[-8.085, -4.042, 4.042], [-4.042, 4.042, 8.085], [-4.042, 8.085, -4.042]], "the_16_nearest_atoms_from_the_guest_by_charge_Å": {"0": [["O", 1.95, 0.12, 0.13], ["O", -1.95, -0.13, -0.14], ["O", 0.14, 1.97, 0.14], ["O", -0.13, -1.97, -0.14], ["O", 0.15, 0.15, 2.07], ["O", -0.15, -0.16, -2.07], ["Al", -2.03, -2.04, -0.01], ["Al", 2.04, 2.04, 0.01], ["Al", 0.02, 2.02, 2.06], ["Al", -2.01, -0.01, -2.07], ["Al", 2.02, 0.01, 2.07], ["Al", -0.01, -2.02, -2.07], ["O", -1.93, -1.93, -1.92], ["O", 1.93, 1.93, 1.92], ["Mg", -3.03, 1.02, 1.02], ["Mg", -1.01, 3.03, -1.02]], "-1": [["O", 0.16, 0.16, 2.06], ["O", 2.06, 0.16, 0.16], ["O", -2.06, -0.16, -0.16], ["O", -0.16, -0.16, -2.06], ["O", -0.16, -2.07, -0.16], ["O", 0.16, 2.07, 0.16], ["Al", 2.03, 0.03, 2.03], ["Al", -2.03, -0.02, -2.03], ["Al", -2.03, -2.03, -0.03], ["Al", 0.03, 2.03, 2.03], ["Al", -0.02, -2.03, -2.04], ["Al", 2.03, 2.03, 0.02], ["Mg", -1.0, -1.01, 3.02], ["Mg", 3.02, -1.01, -1.01], ["Mg", -3.02, 1.01, 1.0], ["Mg", 1.0, 1.01, -3.02]]}}}, "notes": {"on all the methods": ["Charges from +1 to −3 were calculated, in a supercell of 84 atoms whose images lie 9.9 Å apart. There, at one mean-value k-point, away from Γ, VASP relaxed 27 defect structures with PBEsol, and then, with r²SCAN, the best at each charge that the defect held. A relaxation stops, often at its first step in the second functional, once it is predicted to gain under 4 meV more in the first or 8 meV in the second (16 after its first step), and that gain is counted. One that runs out of steps may have up to 50 meV left. The size correction (after Kumagai and Oba) uses a static permittivity of 8.0. Of the structures in PBEsol, 8 began from random distortions, at charges of +1 and −1. Where PBEsol left other forms near the best there, the lowest few were relaxed in r²SCAN too. That stage found no clearly lower state that is counted.", "Only the nearest neighbours are listed, so longer bonds may be left out.", "Every value leaves out spin–orbit coupling, which in r²SCAN hardly changes the host's gap.", "The host was relaxed with its symmetry kept. On a coarser k-mesh that both codes took, VASP's gap with the supercell's PAW files differs from our DFT code's in HSE06 by −0.018 eV (−0.3%), and in DD-RSH-CAM by −0.079 eV (−0.9%). The conduction-band bottom is set by our DFT code's gap, so depths below it from VASP's cells would change by as much against VASP's own.", "DD-RSH-CAM's share of exact exchange comes from the electronic permittivity in r²SCAN, and wasn't made self-consistent. Fitted to the screening in the random-phase approximation on r²SCAN's bands, its inverse range is 1.50 Å⁻¹.", "The search can still miss a lower structure. In 91 settled defects of a random sample, twelve further random starting structures at each charge that they held lowered the least energy at some Fermi level by over 0.1 eV in 11, in r²SCAN's first supercell. The median of those falls was 0.4 eV (17% of the gap), and the largest 1.9 eV. Counting unstable charges too, 27 of 424 states fell by over 0.1 eV. This record's values include no such further random structures.", "To scale any error here, 0.1 eV is 1.4% of this crystal's gap in HSE06. The tests and other runs of ours that the methods' notes cite mostly used earlier builds of the programs."], "on r²SCAN": ["Aligned by the mean electrostatic potential, HSE06's valence-band top lies 0.86 eV below r²SCAN's, and its conduction-band bottom 0.11 eV above r²SCAN's, whose gap is 6.20 eV with the supercell's settings. Unless it is said below, a deep level stays put while those edges move, so its depth changes by that edge's shift.", "With r²SCAN, VASP also relaxed the states that are stable or nearly so in a larger supercell, of 182 atoms whose images lie 12.8 Å apart, and corrected them likewise. That changed their energies by −0.01 eV at 0 with the hole trapped and −0.05 eV at −1. The results include those changes, while the structures and the relaxation that follows a capture are the first cell's. Any other charge takes the change of the nearest one that was repeated without a trapped carrier. Counting from the valence-band top, the first cell alone gave (0/−1) at 2.51 eV.", "At the level (0/−1) the hole is localised on a single Zn (one with 6 O neighbours). Its energy is taken from the orbital that it empties, in the distorted cell with that orbital filled, since r²SCAN would spread it out, and moves with the valence-band top from r²SCAN to HSE06. It isn't known whether the defect can turn positive, since no starting structure put a second hole into the first one's distortion.", "At a charge of −1, it has 6 O at 2.08 Å, where Al had 6 O at 1.92 Å. At a charge of 0 the defect has the localised hole. 40% of its orbital is on one Zn, with 54% in all on four O nearby. The Zn's 6 bonds to O, of 2.08 Å, change by between −0.11 and +0.01 Å.", "The following capture's numbers are only for information, and aren't settled, since the carrier is loosely trapped, and in an earlier test in GaN such a one's emission came out 0.8 eV too low, or 23% of its gap. At a charge of 0 the defect can capture an electron from the conduction-band bottom, which frees 4.72 eV. The atoms then move, by 1.2 amu^½ Å in mass-weighted distance, and give 1.05 eV to phonons, so the emission peaks at 3.67 eV. Of that relaxation, 0.45 eV is the correction for the cell's size, mostly for the ions' polarisation beyond it. The motion and its forces are only those within the cell. By the forces that set off that motion, the phonons' mean energy is 79 meV, and so the Huang–Rhys factor is 13. That makes the band 0.68 eV wide at half its height in the cold, and 0.71 eV at 300 K. The two states' parabolas cross 3.2 eV up, which is the classical barrier to capture without light. Any error in HSE06's gap passes into these energies.", "At a charge of +1, r²SCAN's own state would be stable. It is left out, since this method can't put a further hole's energy on the same footing as the trapped first one's, so the defect may well turn positive.", "These further numbers aren't settled. A state at a charge of +1 isn't counted, since this method can't put a further, loosely held hole on the same footing as the trapped first one. If it is counted, then by r²SCAN's own states, at +1, 0 and −1, without the trapped one, (+1/0) lies 1.11 eV above the valence-band top.", "By this method a hole also traps itself in the perfect crystal, by 0.67 eV, so no more than the rest of its depth binds it to the defect.", "O₂ is taken as no richer than at 1000 K and 1 bar, and all else is at 0 K. With the Fermi level less than 3.27 eV below the conduction-band bottom its energy is below zero, so it would form until it had pushed the Fermi level back.", "In GaN, two holes that spread as far over their neighbours as this one still came out about 0.2 eV too deep, or 6% of its gap, in the larger supercell. HSE06 often makes so wide a gap too narrow, by a few tenths of an eV or, in the widest, by over 2 eV, so levels may lie further from one edge or both than is given, and one just inside the true gap may be missed. The edges' error also passes into the formation energies of charged states, and of those with a shallow or localised carrier.", "The chemical potentials rest on energies at 0 K in r²SCAN, by our DFT code, of the elements, the host and any competing phases, each relaxed within its symmetry and searched for lower magnetic states in small cells. Those phases were picked from lists of known and predicted crystals by earlier calculations and learned potentials' estimates, so one may have been missed. Unmeasured cells that seem to be only the host with a little of the guest weren't counted."], "on HSE06": ["Our DFT code then relaxed the perfect cell and five of the defect's structures in HSE06, on the same lattice. The perfect cell's atoms hardly moved. The valence-band top and the gap of 7.18 eV are HSE06's by our DFT code for the crystal's own cell, whose atoms were relaxed likewise, but on a k-mesh and with its symmetry kept. That hardly changed the gap.", "At each structure's end our DFT code searched for a lower electronic state, with the net spin free. The atoms were held in that search, so it can miss a state that is lower only once they have moved. For the states that count it found none more than 0.03 eV lower.", "At a charge of +1 the defect was also relaxed from the structure and spin that it has in DD-RSH-CAM, which gave no clearly lower state that it holds tightly.", "With r²SCAN, VASP also relaxed the states that are stable or nearly so in a larger supercell, of 182 atoms whose images lie 12.8 Å apart, and corrected them likewise. That changed their energies by −0.01 eV at 0 and −0.05 eV at −1. HSE06 wasn't run in that cell, and its energies at those charges are given the same changes. Any other charge takes the change of the nearest one that was repeated without a trapped carrier. Where its own hole is spread and not trapped, that state takes the change of the one without it.", "As the Fermi level rises through the gap, the defect's charge goes from +1 to 0, then −1. (+1/0) lies 0.74 eV above the valence-band top and 6.44 eV below the conduction-band bottom. (0/−1) lies 1.40 eV above the valence-band top and 5.78 eV below the conduction-band bottom.", "Counting from the valence-band top, the study from r²SCAN's energies, in the same gap, has (0/−1) at 2.46 eV. That study's energy at a charge of 0 isn't plain r²SCAN's, whose self-interaction tends to spread a carrier. The trapped hole's energy is taken from its orbital, as calculated in the same structure without that carrier.", "At a charge of −1, it has 6 O at 2.08 Å, where Al had 6 O at 1.92 Å. At a charge of 0, with one unpaired electron and 89% of the atoms' spin on four O and one Zn, it has 6 O at 2.00 to 2.09 Å, where Al had 6 O at 1.92 Å.", "The defect's own relaxation in HSE06 gained 0.02 eV at +1, 0.02 eV at 0 and 0.00 eV at −1. With self-interaction taken out, the study in r²SCAN traps a hole 2.46 eV from the valence-band top, at a charge of 0. Methods can differ by half an eV or more on such a carrier, even on one structure.", "At a charge of 0 the defect can capture an electron from the conduction-band bottom, which frees 5.78 eV. The atoms then move, by 1.0 amu^½ Å in mass-weighted distance, and give 0.89 eV to phonons, so the emission peaks at 4.89 eV. Of that relaxation, 0.44 eV is the correction for the cell's size, mostly for the ions' polarisation beyond it. The motion and its forces are only those within the cell. By the forces that set off that motion, the phonons' mean energy is 79 meV, and so the Huang–Rhys factor is 11. That makes the band 0.63 eV wide at half its height in the cold, and 0.66 eV at 300 K. The two states' parabolas cross 6.7 eV up, which is the classical barrier to capture without light. Any error in HSE06's gap passes into these energies. Stiff modes rule the phonons' mean energy, so the Huang–Rhys factor is a lower bound. This hybrid's light, as it's calculated here, wasn't checked against measurement.", "No starting structure put a second hole into the first one's distortion, so a state with two may lie lower than any here, which would deepen its level or add one.", "HSE06 often makes so wide a gap too narrow, by a few tenths of an eV or, in the widest, by over 2 eV, so levels may lie further from one edge or both than is given, and one just inside the true gap may be missed."], "on DD-RSH-CAM": ["Our DFT code then relaxed the perfect cell and five of the defect's structures in DD-RSH-CAM, on the same lattice. The perfect cell's atoms moved by up to 0.01 Å, which gained 0.05 eV, and the defect's structures were given the same moves beforehand. The valence-band top and the gap of 9.24 eV are DD-RSH-CAM's by our DFT code for the crystal's own cell, whose atoms were relaxed likewise, but on a k-mesh and with its symmetry kept. That narrowed the gap by 0.02 eV. DD-RSH-CAM's share of exact exchange falls from 100% at short range to 34% at long range, which is the inverse of the crystal's electronic permittivity, and is half way between at 0.3 Å.", "At each structure's end our DFT code searched for a lower electronic state, with the net spin free. The atoms were held in that search, so it can miss a state that is lower only once they have moved. For the states that count it found none more than 0.03 eV lower.", "At a charge of +1 the defect was also relaxed from the structure and spin that it has in HSE06, which gave no clearly lower state that it holds tightly.", "With r²SCAN, VASP also relaxed the states that are stable or nearly so in a larger supercell, of 182 atoms whose images lie 12.8 Å apart, and corrected them likewise. That changed their energies by −0.01 eV at 0 and −0.05 eV at −1. DD-RSH-CAM wasn't run in that cell, and its energies at those charges are given the same changes. Any other charge takes the change of the nearest one that was repeated without a trapped carrier. Where its own hole is spread and not trapped, that state takes the change of the one without it.", "As the Fermi level rises through the gap, the defect's charge goes from +1 to −1. (+1/−1) lies 2.31 eV above the valence-band top and 6.92 eV below the conduction-band bottom. It takes more than one electron at once (negative U), and there the charge 0 lies 0.14 eV higher.", "Counting from the valence-band top, the study from r²SCAN's energies, in HSE06's gap of 7.2 eV, has (0/−1) at 2.46 eV. That puts (0/−1) 4.72 eV below HSE06's conduction-band bottom. That study's energy at a charge of 0 isn't plain r²SCAN's, whose self-interaction tends to spread a carrier. The trapped hole's energy is taken from its orbital, as calculated in the same structure without that carrier.", "At a charge of −1, it has 6 O at 2.08 Å, where Al had 6 O at 1.91 Å. At a charge of +1, with two unpaired electrons and 80% of the atoms' spin on two O, it has 6 O at 1.94 to 2.36 Å, where Al had 6 O at 1.91 Å, and lies 0.3 Å off the site.", "The defect's own relaxation in DD-RSH-CAM gained 0.74 eV at +1, 0.05 eV at 0 and 0.00 eV at −1. With self-interaction taken out, the study in r²SCAN traps a hole 2.46 eV from the valence-band top, at a charge of 0. Methods can differ by half an eV or more on such a carrier, even on one structure.", "The following capture's numbers are only for information, and aren't settled, since one of its two states isn't counted as stable. At a charge of 0 the defect can capture an electron from the conduction-band bottom, which frees 7.06 eV. The atoms then move, by 0.9 amu^½ Å in mass-weighted distance, and give 0.90 eV to phonons, so the emission peaks at 6.17 eV. Of that relaxation, 0.46 eV is the correction for the cell's size, mostly for the ions' polarisation beyond it. The motion and its forces are only those within the cell. By the forces that set off that motion, the phonons' mean energy is 81 meV, and so the Huang–Rhys factor is 11. That makes the band 0.64 eV wide at half its height in the cold, and 0.66 eV at 300 K. The two states' parabolas cross 10.6 eV up, which is the classical barrier to capture without light. Any error in DD-RSH-CAM's gap passes into these energies. This capture is at the level (0/−1), 2.17 eV above the valence-band top and 7.06 eV below the conduction-band bottom. That isn't among the levels above, since the state at a charge of 0 misses being stable by 0.14 eV where it comes nearest. In that state, with one unpaired electron and 60% of the atoms' spin on two O, it has 6 O at 2.01 to 2.06 Å, where Al had 6 O at 1.91 Å.", "No starting structure put a second hole into the first one's distortion, so a state with two may lie lower than any here, which would deepen its level or add one.", "In our tests on oxides of Zn, Cd or main-group metals, DD-RSH-CAM's gap was usually wider than the measured one, in nine of them by 0.7 eV on average. So this gap may be too wide, and levels may lie nearer one edge or both than is given.", "The search can miss holes that are trapped on separate anions, and the hybrid was given a further start for them only where its notes say so, on one choice of atoms. So a state with several holes may lie lower than any here, by some tenths of an eV or more, which would move or add levels on the valence band's side."]}, "run_times": ["HSE06 single point, with a search for lower states, in our DFT code, 2 runs (84 atoms): 163 to 211 s each on 8 vCPUs (AMD EPYC, Intel Xeon).", "HSE06 relaxation, with a search for lower states, in our DFT code, 6 runs (84 atoms): 75 to 2,390 s each on 8 vCPUs (AMD EPYC, Intel Xeon).", "HSE06 band edges of the host in our DFT code (14 atoms): 12 s on 16 vCPUs (AMD EPYC).", "HSE06 relaxation of the host's own cell in our DFT code (14 atoms): 20 s on 8 vCPUs (AMD EPYC).", "HSE06 band edges of the host in our DFT code (14 atoms): 80 s on 8 vCPUs (Intel Xeon).", "DD-RSH-CAM single point, with a search for lower states, in our DFT code, 2 runs (84 atoms): 131 to 335 s each on 8 vCPUs (AMD EPYC).", "DD-RSH-CAM relaxation, with a search for lower states, in our DFT code, 6 runs (84 atoms): 305 to 6,260 s each on 8 vCPUs (AMD EPYC, Intel Xeon).", "DD-RSH-CAM band edges of the host in our DFT code (14 atoms): 18 s on 16 vCPUs (AMD EPYC).", "DD-RSH-CAM relaxation of the host's own cell in our DFT code (14 atoms): 108 s on 8 vCPUs (Intel Xeon).", "DD-RSH-CAM band edges of the host in our DFT code (14 atoms): 52 s on 8 vCPUs (AMD EPYC).", "HSE06 single point of a reference in our DFT code, 2 runs (1 to 2 atoms): 11 to 28 s each on 8 vCPUs (AMD EPYC).", "r²SCAN single point, with a search for lower states, in our DFT code, 3 runs (84 atoms): 28 to 34 s each on 8 vCPUs (AMD EPYC).", "r²SCAN single point of a reference in our DFT code, 2 runs (1 to 2 atoms): 3 to 6 s each on 8 vCPUs (AMD EPYC)."]}